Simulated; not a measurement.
{"series": "Wet etching by water, with 3 further water molecules: Ge–H, with F or SiH₃ on the centre", "what_changes": "the number of SiH₃ groups on the centre", "about": "These values are gathered from the members' own records, and the series may have further members that aren't given here. A pair of members is compared in the methods that have both. The methods disagree on it if two put it in opposite orders, each by more than any stated margin, and it's otherwise too close to tell if one is within that margin. Signs are counted likewise. A percentage is null where the mean size is within the margin. Agreement between methods doesn't show that they're right.", "quantities": [{"quantity": "the free-energy barrier at 25 °C, in kJ/mol, as the largest rise from the separate reactants, their complex or an intermediate", "methods_and_checks": ["Each cluster is a free molecule, whose name gives the bond that breaks after a dash, or as atoms 1 and 2 of its SMILES, and one step's rate isn't a film's etch rate. The functionals' values are def2-TZVPD single points by PySCF 2.15.1, in SMD water unless another continuum is named, on B3LYP-D4's structures, which a learned potential proposed, and with B3LYP-D4's vibrations. Any CCSD(T) is Psi4 1.11's DLPNO, with MP2's correction to the basis limit and ωB97M-V's solvation. The separate reactants are the cluster alone, and the etchant with its waters, each at 1 mol/L but for water, which is pure. Every method's barrier is along the path whose top is the lowest found by ωB97M-V, though it may start from a minimum beside that path, and every method's highest free energy is on that same path, which needn't be the lowest by the other methods. These calculations missed their check against measurements. ωB97M-V's barriers are 13 kJ/mol (17%) off on average for molecules in water, and order 49 of 53 clearly different pairs rightly, but its differences are about as far off as the measured ones are large. Against films' etch rates it's 27 kJ/mol (30%) off for Si, Ge and their compounds, and 44 (54%) too low for metals' oxides. It orders only 24 of 35 clear pairs of films rightly, and wrongly makes nitride faster than silica in dilute HF, and Ge slower than Si in H₂O₂."], "members": [{"member": "Ge(SiH₃)F₂–H", "note": "Associative.", "ωB97M-V": 118.9, "PBE0-D3(BJ)": 106.7, "r²SCAN-D4": 88.9, "LC-ωPBE-D3(BJ)": 121.8, "CCSD(T)": 134.0, "ωB97M-V in C-PCM": 118.7}, {"member": "Ge(SiH₃)₂F–H", "note": "Associative.", "ωB97M-V": 135.5, "PBE0-D3(BJ)": 121.9, "r²SCAN-D4": 108.9, "LC-ωPBE-D3(BJ)": 134.5, "ωB97M-V in C-PCM": 144.7}, {"member": "Ge(SiH₃)₃–H", "note": "Direct.", "ωB97M-V": 196.5, "PBE0-D3(BJ)": 187.9, "r²SCAN-D4": 181.5, "LC-ωPBE-D3(BJ)": 199.3, "CCSD(T)": 216.3, "ωB97M-V in C-PCM": 219.5}], "agreement": {"margin": 4.0, "all methods": {"on_each_member's_sign": {"agree": 3, "disagree": 0}, "on_each_pair's_order": {"agree": 3, "disagree": 0}}, "PBE0-D3(BJ) against ωB97M-V": {"on_each_member's_sign": {"agree": 3, "disagree": 0}, "on_each_pair's_order": {"agree": 3, "disagree": 0}, "mean_difference": -11.5, "mean_absolute_difference_as_percent_of_the_mean_size": 7.6, "mean_absolute_difference_in_changes_between_members_as_percent_of_their_mean_size": 6.4}, "r²SCAN-D4 against ωB97M-V": {"on_each_member's_sign": {"agree": 3, "disagree": 0}, "on_each_pair's_order": {"agree": 3, "disagree": 0}, "mean_difference": -23.9, "mean_absolute_difference_as_percent_of_the_mean_size": 15.9, "mean_absolute_difference_in_changes_between_members_as_percent_of_their_mean_size": 19.3}, "LC-ωPBE-D3(BJ) against ωB97M-V": {"on_each_member's_sign": {"agree": 3, "disagree": 0}, "on_each_pair's_order": {"agree": 3, "disagree": 0}, "mean_difference": 1.57, "mean_absolute_difference_as_percent_of_the_mean_size": 1.5, "mean_absolute_difference_in_changes_between_members_as_percent_of_their_mean_size": 5.0}, "ωB97M-V in C-PCM against ωB97M-V": {"on_each_member's_sign": {"agree": 3, "disagree": 0}, "on_each_pair's_order": {"agree": 3, "disagree": 0}, "mean_difference": 10.7, "mean_absolute_difference_as_percent_of_the_mean_size": 7.2, "mean_absolute_difference_in_changes_between_members_as_percent_of_their_mean_size": 29.9}, "CCSD(T) against ωB97M-V": {"on_each_member's_sign": {"agree": 2, "disagree": 0}, "on_each_pair's_order": {"agree": 1, "disagree": 0}, "mean_difference": 17.5, "mean_absolute_difference_as_percent_of_the_mean_size": 11.1, "mean_absolute_difference_in_changes_between_members_as_percent_of_their_mean_size": 6.1}}}, {"quantity": "the path's highest free energy above the separate reactants at 25 °C, in kJ/mol", "methods_and_checks": ["Each cluster is a free molecule, whose name gives the bond that breaks after a dash, or as atoms 1 and 2 of its SMILES, and one step's rate isn't a film's etch rate. The functionals' values are def2-TZVPD single points by PySCF 2.15.1, in SMD water unless another continuum is named, on B3LYP-D4's structures, which a learned potential proposed, and with B3LYP-D4's vibrations. Any CCSD(T) is Psi4 1.11's DLPNO, with MP2's correction to the basis limit and ωB97M-V's solvation. The separate reactants are the cluster alone, and the etchant with its waters, each at 1 mol/L but for water, which is pure. Every method's barrier is along the path whose top is the lowest found by ωB97M-V, though it may start from a minimum beside that path, and every method's highest free energy is on that same path, which needn't be the lowest by the other methods. These calculations missed their check against measurements. ωB97M-V's barriers are 13 kJ/mol (17%) off on average for molecules in water, and order 49 of 53 clearly different pairs rightly, but its differences are about as far off as the measured ones are large. Against films' etch rates it's 27 kJ/mol (30%) off for Si, Ge and their compounds, and 44 (54%) too low for metals' oxides. It orders only 24 of 35 clear pairs of films rightly, and wrongly makes nitride faster than silica in dilute HF, and Ge slower than Si in H₂O₂."], "members": [{"member": "Ge(SiH₃)F₂–H", "ωB97M-V": 118.9, "PBE0-D3(BJ)": 106.7, "r²SCAN-D4": 88.9, "LC-ωPBE-D3(BJ)": 121.8, "CCSD(T)": 134.0, "ωB97M-V in C-PCM": 118.7}, {"member": "Ge(SiH₃)₂F–H", "ωB97M-V": 135.5, "PBE0-D3(BJ)": 121.9, "r²SCAN-D4": 108.9, "LC-ωPBE-D3(BJ)": 134.5, "ωB97M-V in C-PCM": 144.7}, {"member": "Ge(SiH₃)₃–H", "ωB97M-V": 196.5, "PBE0-D3(BJ)": 187.9, "r²SCAN-D4": 181.5, "LC-ωPBE-D3(BJ)": 199.3, "CCSD(T)": 216.3, "ωB97M-V in C-PCM": 219.5}], "agreement": {"margin": 4.0, "all methods": {"on_each_member's_sign": {"agree": 3, "disagree": 0}, "on_each_pair's_order": {"agree": 3, "disagree": 0}}, "PBE0-D3(BJ) against ωB97M-V": {"on_each_member's_sign": {"agree": 3, "disagree": 0}, "on_each_pair's_order": {"agree": 3, "disagree": 0}, "mean_difference": -11.5, "mean_absolute_difference_as_percent_of_the_mean_size": 7.6, "mean_absolute_difference_in_changes_between_members_as_percent_of_their_mean_size": 6.4}, "r²SCAN-D4 against ωB97M-V": {"on_each_member's_sign": {"agree": 3, "disagree": 0}, "on_each_pair's_order": {"agree": 3, "disagree": 0}, "mean_difference": -23.9, "mean_absolute_difference_as_percent_of_the_mean_size": 15.9, "mean_absolute_difference_in_changes_between_members_as_percent_of_their_mean_size": 19.3}, "LC-ωPBE-D3(BJ) against ωB97M-V": {"on_each_member's_sign": {"agree": 3, "disagree": 0}, "on_each_pair's_order": {"agree": 3, "disagree": 0}, "mean_difference": 1.57, "mean_absolute_difference_as_percent_of_the_mean_size": 1.5, "mean_absolute_difference_in_changes_between_members_as_percent_of_their_mean_size": 5.0}, "ωB97M-V in C-PCM against ωB97M-V": {"on_each_member's_sign": {"agree": 3, "disagree": 0}, "on_each_pair's_order": {"agree": 3, "disagree": 0}, "mean_difference": 10.7, "mean_absolute_difference_as_percent_of_the_mean_size": 7.2, "mean_absolute_difference_in_changes_between_members_as_percent_of_their_mean_size": 29.9}, "CCSD(T) against ωB97M-V": {"on_each_member's_sign": {"agree": 2, "disagree": 0}, "on_each_pair's_order": {"agree": 1, "disagree": 0}, "mean_difference": 17.5, "mean_absolute_difference_as_percent_of_the_mean_size": 11.1, "mean_absolute_difference_in_changes_between_members_as_percent_of_their_mean_size": 6.1}}}, {"quantity": "the free energy of the whole reaction with the neutral reagent, between separate molecules with no explicit water at 25 °C, in kJ/mol", "methods_and_checks": ["Each cluster is a free molecule, whose name gives the bond that breaks after a dash, or as atoms 1 and 2 of its SMILES, and one step's rate isn't a film's etch rate. The functionals' values are def2-TZVPD single points by PySCF 2.15.1, in SMD water unless another continuum is named, on B3LYP-D4's structures, which a learned potential proposed, and with B3LYP-D4's vibrations. Any CCSD(T) is Psi4 1.11's DLPNO, with MP2's correction to the basis limit and ωB97M-V's solvation. The separate reactants are the cluster alone, and the etchant with its waters, each at 1 mol/L but for water, which is pure.", "Against eight measured equilibria, ωB97M-V's net reactions are 28 kJ/mol (109%) too favourable for the four in which HF replaces a borate's OH, and 6 (47%) off on average for the rest."], "members": [{"member": "Ge(SiH₃)F₂–H", "ωB97M-V": -24.3, "PBE0-D3(BJ)": -18.8, "r²SCAN-D4": -31.9, "LC-ωPBE-D3(BJ)": -19.9, "CCSD(T)": -23.1, "ωB97M-V in C-PCM": -31.6}, {"member": "Ge(SiH₃)₂F–H", "ωB97M-V": -14.7, "PBE0-D3(BJ)": -8.6, "r²SCAN-D4": -20.9, "LC-ωPBE-D3(BJ)": -10.0, "CCSD(T)": -11.8, "ωB97M-V in C-PCM": -20.2}, {"member": "Ge(SiH₃)₃–H", "ωB97M-V": 17.2, "PBE0-D3(BJ)": 22.4, "r²SCAN-D4": 12.1, "LC-ωPBE-D3(BJ)": 21.8, "CCSD(T)": 21.6, "ωB97M-V in C-PCM": 13.3}], "agreement": {"margin": 4.0, "all methods": {"on_each_member's_sign": {"agree": 3, "disagree": 0}, "on_each_pair's_order": {"agree": 3, "disagree": 0}}, "PBE0-D3(BJ) against ωB97M-V": {"on_each_member's_sign": {"agree": 3, "disagree": 0}, "on_each_pair's_order": {"agree": 3, "disagree": 0}, "mean_difference": 5.6, "mean_absolute_difference_as_percent_of_the_mean_size": 29.9, "mean_absolute_difference_in_changes_between_members_as_percent_of_their_mean_size": 2.2}, "r²SCAN-D4 against ωB97M-V": {"on_each_member's_sign": {"agree": 3, "disagree": 0}, "on_each_pair's_order": {"agree": 3, "disagree": 0}, "mean_difference": -6.3, "mean_absolute_difference_as_percent_of_the_mean_size": 33.6, "mean_absolute_difference_in_changes_between_members_as_percent_of_their_mean_size": 6.0}, "LC-ωPBE-D3(BJ) against ωB97M-V": {"on_each_member's_sign": {"agree": 3, "disagree": 0}, "on_each_pair's_order": {"agree": 3, "disagree": 0}, "mean_difference": 4.57, "mean_absolute_difference_as_percent_of_the_mean_size": 24.4, "mean_absolute_difference_in_changes_between_members_as_percent_of_their_mean_size": 0.7}, "CCSD(T) against ωB97M-V": {"on_each_member's_sign": {"agree": 3, "disagree": 0}, "on_each_pair's_order": {"agree": 3, "disagree": 0}, "mean_difference": 2.83, "mean_absolute_difference_as_percent_of_the_mean_size": 15.1, "mean_absolute_difference_in_changes_between_members_as_percent_of_their_mean_size": 7.7}, "ωB97M-V in C-PCM against ωB97M-V": {"on_each_member's_sign": {"agree": 3, "disagree": 0}, "on_each_pair's_order": {"agree": 3, "disagree": 0}, "mean_difference": -5.57, "mean_absolute_difference_as_percent_of_the_mean_size": 29.7, "mean_absolute_difference_in_changes_between_members_as_percent_of_their_mean_size": 8.2}}}]}